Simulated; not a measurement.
{"formula": "Y2Ir3AuGe4", "space_group": "P-4m2", "property": "orbital make-up of the electronic states", "method": {"name": "r²SCAN, with Löwdin's projections of the states", "program": "our DFT code", "known_error": "In our tests on 61 crystals, our DFT code and VASP agreed within 0.05 eV on a centre and 1 point on a share nine times in ten, but another choice of orbitals often changes a share by 10 to 60% of itself, and typically moves a centre by 0.1 eV, or by 0.3 for an early metal's d and 0.7 for a metal's p."}, "notes": ["Our DFT code projects the states on free atoms' orbitals, made orthogonal by Löwdin's method, and our own script averages over energy, so counts and shares are approximate.", "A shell's centre is the mean energy of the middle 80% of its filled states, over all its element's atoms, and its marks are the means around their 10% and 90% points. Its count includes its share of the bonds, so a formally empty shell has one too.", "Energies are from the Fermi level, and states are counted down to −12 eV, or −17 for Y 4d, Ge 4s and Ge 4p. A shell may have gaps between its marks, so its centre is a mean and needn't be a level. Weight in a distant band can pull a mark far out, and the centre too.", "Densities of states are of both spins, and are converged to about 5%, except beside narrow peaks and in dips. Those at the Fermi level are averaged over about 0.1 eV, so beside a steep edge they take in its tail.", "The rest of the states lies in shells that aren't named, such as most elements' outer s, or in no orbital, as between the atoms. Most metals' empty p shells aren't projected on, so their neighbours' counts and shares take in part of that weight.", "The d shell of Y is wide enough to take in part of the neighbours' states, so its weight in the filled states and at the Fermi level can be too high.", "These states are calculated without spin–orbit coupling, which would split Au 5d and Ir 5d."], "structure": {"cell": {"a": 4.237, "c": 10.162}, "sites": [["Y", "2g", 0, 0.5, 0.2613], ["Ir", "1a", 0, 0, 0], ["Ir", "2g", 0, 0.5, 0.6246], ["Au", "1b", 0.5, 0.5, 0], ["Ge", "1c", 0.5, 0.5, 0.5], ["Ge", "1d", 0, 0, 0.5], ["Ge", "2g", 0, 0.5, 0.8589]], "relaxed_in": "r²SCAN", "starting_structure": "a calculated one from the Alexandria database"}, "values": {"filled_shells": {"Y 4d": {"electrons_per_atom": 2.0, "centre_eV": -2.71, "lower_mark_eV": -8.3, "upper_mark_eV": -0.3}, "Ir 5d": {"electrons_per_atom": 8.1, "centre_eV": -3.07, "lower_mark_eV": -5.6, "upper_mark_eV": -1.1}, "Au 5d": {"electrons_per_atom": 9.5, "centre_eV": -5.69, "lower_mark_eV": -6.9, "upper_mark_eV": -3.4}, "Ge 4s": {"electrons_per_atom": 1.4, "centre_eV": -9.63, "lower_mark_eV": -11.4, "upper_mark_eV": -4.0}, "Ge 4p": {"electrons_per_atom": 2.9, "centre_eV": -4.11, "lower_mark_eV": -7.1, "upper_mark_eV": -0.8}}, "states_at_the_fermi_level_per_eV_per_atom": 0.45, "mean_states_per_eV_per_atom_in_ranges_from_the_fermi_level": {"−1.5 to 0 eV": 0.54, "−0.3 to 0 eV": 0.52, "0 to 0.3 eV": 0.42, "0 to 1.5 eV": 0.37}, "shares_at_the_fermi_level_percent": {"Ir 5d": 35, "Ge 4p": 26, "Y 4d": 25, "Au 5d": 5, "Ge 4s": 2, "the rest": 8}, "states_at_the_fermi_level_per_eV_per_atom_of_its_element": {"Y 4d": 0.56, "Ir 5d": 0.53, "Au 5d": 0.21, "Ge 4s": 0.023, "Ge 4p": 0.29}}, "ground_state": {"method": "r²SCAN", "program": "our DFT code", "energy_above_hull_meV_per_atom": 77, "magnetic_order": "none"}, "notes_on_the_results": {"notes": ["Within 1.5 eV of the Fermi level the density of states, per eV and atom and averaged over about 0.1 eV, is highest (0.70) at −0.65 eV. Within 1.5 eV of the Fermi level it is lowest (0.25) at the upper end of that range."]}, "run_times": {"this_property": ["Our DFT code, r²SCAN single point with density of states (10 atoms, 324 k-points, 1,792-point k-mesh for the density of states): 36 s on 16 vCPUs (AMD EPYC)."]}}